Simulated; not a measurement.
{"formula": "Ta4C3", "space_group": "R3m", "property": "surface energy and work function", "of": {"face": "(0 1 -1 2)", "terminations": ["C, with Ta at 1.12 Å beneath it as cut", "Ta, with Ta at 0.45 Å and 2 C at 1.12 Å beneath it as cut"]}, "method": {"name": "r²SCAN on a slab", "program": "dft", "known_error": "In our r²SCAN tests, work functions were 0.2 eV too low on average and up to 0.7 (37 faces of 16 crystals), and five elements' mean surface energies within 21% of measurement; compounds' are untested."}, "notes": ["The surface stress is rough: in our test on one face of a metal, it went from 0.8 to 1.9 N/m with the mesh and the thickness.", "The cut isn't flat, but goes round some atoms.", "The cut breaks 43.3 Ta–Ta (3.08 to 3.23 Å) and 21.6 Ta–C (2.14 to 2.26 Å) bonds per nm², for the two new faces together.", "The slab's two sides differ, so its energy and stress are their means, and any pair of numbers is in the order of the terminations.", "The slab is bare and stoichiometric. A learned potential (PET-OMat) chose its cut and starting positions, from which r²SCAN relaxed it, with its middle held. A reconstruction may have been missed, and no other thickness was tried.", "The values leave out spin–orbit coupling."], "caution": "The crystal's structure or ground state is in some doubt; see the notes after the results.", "structure": {"cell": {"a": 3.119, "c": 30.643}, "sites": [["Ta", "3a", 0, 0, 0], ["Ta", "3a", 0, 0, 0.1637], ["Ta", "3a", 0, 0, 0.4147], ["Ta", "3a", 0, 0, 0.5847], ["C", "3a", 0, 0, 0.2926], ["C", "3a", 0, 0, 0.786], ["C", "3a", 0, 0, 0.875]], "relaxed_in": "r²SCAN", "starting_structure": "a calculated one from the Materials Project", "slab": {"atoms": 28, "thickness_A": 10.6, "surface_cell": {"a": 3.12, "b": 10.37, "gamma": 90.0}}}, "values": {"mean_surface_energy_J_per_m2": 2.92, "work_function_eV": [4.73, 4.3], "mean_tensile_surface_stress_averaged_over_directions_N_per_m": 2.5, "outer_atoms_move_out_from_slab_middle_A": [{"C": -0.23}, {"Ta": -0.31}]}, "ground_state": {"method": "r²SCAN", "program": "dft", "energy_above_hull_meV_per_atom": 59, "magnetic_order": "none"}, "notes_on_the_results": {"notes": ["The remaining notes are on the crystal's structure and ground state.", "The crystal lies 59 meV per atom above another structure of this formula, one from our own calculations in space group R-3m."]}, "run_times": {"this_property": ["The learned potential PET-OMat, first guess at the structure, which DFT may not use (7 atoms): 8 s on 4 vCPUs (AMD EPYC).", "The learned potential PET-OMat, screening and relaxations of candidate slabs, 4 runs (at most 112 atoms): from 25 s (1 face) to 2.6 min (13 faces) on 16 vCPUs, summing to 4.9 min.", "r²SCAN relaxation in a fixed cell, 2 runs (cell with vacuum): 8 s (14 atoms, 144 k-points, 4 steps) and 52 s (28 atoms, 48 k-points, 6 steps) on 16 vCPUs.", "r²SCAN relaxation in a fixed cell (28 atoms, 48 k-points, cell with vacuum, 8 steps): 2.5 min on 4 vCPUs (AMD EPYC 9R45).", "r²SCAN single point, 4 runs: from 29 s (14 atoms, 324 k-points, cell with vacuum) to 4.0 min (7 atoms, 2,700 k-points) on 4 vCPUs, summing to 6.7 min.", "r²SCAN single point (28 atoms, 108 k-points, cell with vacuum): 5 s on one H100 GPU.", "r²SCAN single point (28 atoms, 108 k-points, cell with vacuum): 41 s on 16 vCPUs (AMD EPYC).", "Together these used 2.4 vCPU-hours and 5 s of an H100.", "These runs were for 3 cuts of its faces together."]}}